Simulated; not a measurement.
{"formula": "AmSi2", "space_group": "I4_1/amd", "property": "relaxed structure and formation energy", "method": {"name": "r²SCAN", "program": "dft", "known_error": "On compounds of Pa to Cm in our tests, with or without rVV10, it missed over 50 measured formation enthalpies by 0.07 to 0.08 eV per atom and 147 volumes by 2.2% on average."}, "notes": ["DFT took every step of the relaxation. No distortion of lower symmetry was looked for, except any that an order of spins or orbitals brings, so the crystal may be unstable against one.", "The values with spin–orbit coupling rest on a further run, with no atom moved and the spins started along c. All the others leave it out. With Pa to Cm we haven't tested the coupling's effect on the formation energy against measurement, and it can differ much between functionals and between programs.", "The hull is built from a list of measured and predicted phases of these elements, in the same method. Most of those were relaxed by a learned potential and then loosely by DFT, which in a few left the potential's cell as it was.", "In our tests the cohesive energies of Th to Cm missed by up to 1 eV per atom.", "The density takes Am's mass number as 243.", "The states at the Fermi level are averaged over about 0.1 eV.", "Nearly all the compounds of Am from which the hull is built are copies of like elements' compounds, so a missing competing phase is likelier than usual.", "A partly filled 5f shell has several states in r²SCAN, and a calculation can end in one that is up to 0.1 eV per atom above the lowest, with another gap and another ranking of the magnetic orders. In our tests, r²SCAN's volumes for metals with moments on americium ran from 4 to 15% too large. In our tests against measurement, r²SCAN bound trivalent americium too weakly, by about 0.8 eV for each Am atom, and tetravalent by 0.4. So it can make americium divalent where it really isn't.", "The moments on americium are the spins alone, without the orbital moment. In trivalent americium, the usual kind, the orbital moment cancels the spin, so americium may really have no moment.", "Americium has no stable isotope, so this crystal is radioactive.", "r²SCAN can give a metal moments that are too large, or that the real one lacks, and can choose the wrong order."], "values": {"formation_energy_eV_per_atom": -0.57, "energy_above_hull_meV_per_atom": 0, "cohesive_energy_eV_per_atom": 4.44, "band_gap_eV": 0.0, "states_at_fermi_level_per_eV_per_atom": 0.27, "unenhanced_sommerfeld_coefficient_mJ_per_K2_per_mol_of_atoms": 0.65, "density_g_per_cm3": 8.52, "volume_Å3_per_atom": 19.43, "magnetic_order": "antiferromagnetic", "kind_of_order_is_decided_in_this_method": true, "net_moment_μB_per_formula_unit": 0.0, "formation_energy_with_spin_orbit_eV_per_atom": -0.597, "band_gap_with_spin_orbit_eV": 0.0, "states_at_fermi_level_with_spin_orbit_per_eV_per_atom": 0.26, "dimensions_of_bonding": 3, "is_polar": false, "nearest_neighbours_Å": {"Si–Si": 2.31, "Am–Si": 3.08}, "neighbours": {"Am": "12 Si (4 at 3.08 and 8 at 3.13 Å)", "Si": "3 Si (1 at 2.31 and 2 at 2.35 Å) and 6 Am (2 at 3.08 and 4 at 3.13 Å)"}, "lowest_mixture_of_other_formulas": [{"formula": "Am4Si7", "space_group": "C222_1", "share_of_atoms": 0.917, "formation_energy_eV_per_atom": -0.545, "structure_is_by_analogy": true}, {"formula": "Si", "share_of_atoms": 0.083}], "energy_above_that_mixture_meV_per_atom": -70}, "structure": {"origin_choice": 2, "cell": {"a": 4.115, "c": 13.775}, "sites": [["Am", "4a", 0, 0.75, 0.125], ["Si", "8e", 0, 0.25, 0.291]], "relaxed_in": "r²SCAN", "before_relaxation": {"source": "a guess, made by putting other elements into another crystal's structure, with its cell estimated from like compounds, by learned potentials and a fit to DFT's volumes", "space_group": "I4_1/amd", "origin_choice": 2, "cell": {"a": 4.199, "c": 13.224}, "sites": [["Am", "4a", 0, 0.75, 0.125], ["Si", "8e", 0, 0.25, 0.2889]]}}, "notes_on_the_results": {"notes": ["The formation energy is relative to distorted double hcp Am (antiferromagnetic in r²SCAN, unlike the real metal) and diamond Si.", "Another structure of this formula, one built by analogy with a form of CaSi₂, in space group P6/mmm, lies 18 meV per atom above the crystal.", "The relaxed crystal is itself among the listed phases, one built by analogy with a form of SmSi₂.", "It has no gap, as the valence and conduction bands overlap, by at least 0.41 eV. DFT can miss strong correlation in the 5f bands of americium, so the real states at the Fermi level may be quite different.", "With spin–orbit coupling it has no gap, as the valence and conduction bands overlap by at least 0.16 eV. Without it there is none, as they overlap by at least 0.41 eV. The two overlaps come from different k-points, so a change in them needn't all be the coupling's."]}, "run_times": {"relaxation_and_ground_state": ["r²SCAN single point, 6 runs (spin-polarised): from 11 s (6 atoms, 72 k-points) to 1.9 min (6 atoms, 800 k-points) on 4 vCPUs (Intel Xeon), summing to 5.4 min.", "r²SCAN single point, 3 runs (12 atoms, 144 k-points, spin-polarised, light settings): 12 to 21 s each on 16 vCPUs (Intel Xeon), summing to 45 s.", "r²SCAN relaxation, 2 runs (6 atoms, 400 k-points, spin-polarised): 36 s (7 steps) and 37 s (5 steps) on 16 vCPUs (Intel Xeon).", "r²SCAN single point with band energies, 2 runs (6 atoms, 800 k-points, spin-polarised): 48 s (bands at 172 k-points) and 70 s (bands at 546 k-points) on 16 vCPUs (Intel Xeon).", "r²SCAN single point with band energies, 2 runs (6 atoms, 800 k-points, spin-polarised): 1.8 min (bands at 18 k-points) and 2.1 min (bands at 15 k-points) on 4 vCPUs (Intel Xeon).", "r²SCAN single point with density of states (6 atoms, 147 k-points, 1,176-point k-mesh for the density of states, spin-polarised): 64 s on 4 vCPUs (Intel Xeon).", "r²SCAN+SOC single point with density of states (6 atoms, 147 k-points, 1,176-point k-mesh for the density of states): 60 s on 16 vCPUs (Intel Xeon).", "r²SCAN+SOC single point with band energies (6 atoms, 147 k-points, bands at 11 k-points): 1.9 min on 4 vCPUs (Intel Xeon).", "Together these used 2.1 vCPU-hours."]}}